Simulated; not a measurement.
{"formula": "Pd2Pt5Sb", "space_group": "Pbam", "property": "Bader charges", "method": {"name": "r²SCAN, with Bader's analysis of the density", "program": "our DFT code", "known_error": "In our tests on over 100 crystals, our DFT code's and VASP's mean charges of an element differed by 0.01 e in the median, and by about 0.3 e at most, in perchlorates, where our DFT code's match a calculation with all the electrons."}, "notes": ["Sites are numbered by element in the order of the structure's list, and are given only where an element's atoms differ by 0.05 e or more.", "A Bader charge is not an oxidation state: in a salt it's usually smaller, and in an alloy it also counts how the atoms share the space.", "Our own script averages the atoms' charges, and gives any maximum of the density on a bond between two like atoms of a non-metal or metalloid to those atoms.", "Electrons between the atoms, as in an electride, count as an atom's unless the density has a maximum there.", "The values leave out spin–orbit coupling."], "structure": {"cell": {"a": 5.617, "b": 11.204, "c": 4.004}, "sites": [["Pd", "4g", 0.2382, 0.3775, 0], ["Pt", "2b", 0, 0, 0.5], ["Pt", "4g", 0.2359, 0.1281, 0], ["Pt", "4h", 0.0127, 0.7481, 0.5], ["Sb", "2d", 0, 0.5, 0.5]], "relaxed_in": "r²SCAN", "starting_structure": "a calculated one from the Alexandria database"}, "values": {"mean_charges_e": {"Pd": 0.05, "Pt": -0.22, "Sb": 0.99}, "charges_of_unlike_sites_e": {"Pt1": -0.25, "Pt2": -0.23, "Pt3": -0.18}, "mean_basin_volumes_Å3": {"Pd": 14.2, "Pt": 16.5, "Sb": 15.0}}, "ground_state": {"method": "r²SCAN", "program": "our DFT code", "energy_above_hull_meV_per_atom": 39, "magnetic_order": "none"}, "run_times": {"this_property": ["Our DFT code, r²SCAN single point with Bader charges (16 atoms, 378 k-points): 31 s on 16 vCPUs (Intel Xeon)."]}}